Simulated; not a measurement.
{"material": "amorphous Si₀.₆La₀.₄O₁.₈ on monolayer MoS₂", "family": "amorphous insulators on monolayer channels", "design": {"channel": "MoS2", "host": "Si", "guest": "La", "share": 0.4, "nitrogen": 0}, "what": "one cell of amorphous Si₀.₆La₀.₄O₁.₈", "formula": "La16O72Si24", "method": "Quenched from the melt with the learned potential PET-MAD, which also gave the vibrations, and relaxed with its cell in r²SCAN (our DFT code). The gap with vibrations is from one snapshot, so its difference from the gap at rest is noisy. A gap is at Γ. It passes over one filled level for every 20 anions, and up to as many empty ones that are spread over fewer than ten atoms. The optical permittivity is from r²SCAN in VASP.", "check_against_measurements": {"summary": "This method failed its check, against 20 barriers for holes by photoemission on MoS₂ and WS₂ of one or more layers. A change of insulator was 1.31 eV off (root mean square), where 0.5 was allowed and predicting no change gives 1.28. The values were 1.0 eV off, and the worst, one each of TiO₂ and ZnO, 2.5 eV. Three changes of channel on silica were 0.95 eV off, against 0.57. Six conduction edges by internal photoemission were from 0.4 eV too low to 1.4 eV too high. These figures are from before hydrogen was tethered to the anions in the melt. The channel's gap, which the barrier for electrons subtracts, is unchecked, as are the density, the permittivity and the bonds.", "properties": {}}, "caveats": ["By our own rule, a cell is partly crystallised if its cations' strongest Bragg peak is over half a perfect crystal's. Glassy ones have 0.15 to 0.4 of it, and some lie between.", "The hybrid's gaps of these glasses can miss those of real films by about 2 eV either way. Silica's is 9.9 eV against a measured 8.9 (Afanas'ev and Stesmans, 2000)."], "quench_ps": 13.8, "partly_crystallised": false, "density_g_cm3": 4.149, "optical_permittivity_zz": 3.063, "gap_ev": {"r2scan": 4.859, "hse06": 6.135, "dielectric_dependent_pbe0": 7.612, "dielectric_dependent_pbe0_with_vibrations": 7.229}, "cations": {"La": {"anions_around": 7.312, "median_bond_angstrom": 2.551}, "Si": {"anions_around": 4.0, "median_bond_angstrom": 1.63}}, "largest_force_left_ev_angstrom": 0.026, "structure_from_learned_potential": {"lattice_angstrom": [[11.767, 0.0, 0.0], [0.0, 11.767, 0.0], [0.0, 0.0, 11.767]], "sites_fractional": [["O", 0.6044, 0.5621, 0.3808], ["La", 0.769, 0.8745, 0.505], ["La", 0.3928, 0.9162, 0.9529], ["La", 0.7854, 0.08, 0.7759], ["Si", 0.6844, 0.7859, 0.783], ["O", 0.3998, 0.7841, 0.5456], ["O", 0.8073, 0.2025, 0.6106], ["O", 0.3187, 0.3837, 0.6003], ["Si", 0.0173, 0.1067, 0.9329], ["O", 0.1836, 0.7438, 0.6924], ["O", 0.1078, 0.8635, 0.0464], ["Si", 0.3736, 0.4032, 0.7221], ["La", 0.2935, 0.6146, 0.6037], ["O", 0.5044, 0.7559, 0.3447], ["O", 0.5763, 0.918, 0.0857], ["O", 0.2442, 0.9591, 0.6201], ["O", 0.8589, 0.6238, 0.9747], ["O", 0.2662, 0.7498, 0.2005], ["O", 0.7149, 0.7587, 0.3189], ["La", 0.1472, 0.3242, 0.5143], ["Si", 0.274, 0.8854, 0.2295], ["Si", 0.9753, 0.3095, 0.7985], ["La", 0.9804, 0.9315, 0.1736], ["La", 0.1446, 0.9952, 0.4505], ["O", 0.792, 0.089, 0.1961], ["O", 0.1381, 0.5278, 0.5215], ["Si", 0.7836, 0.1424, 0.0663], ["O", 0.9752, 0.71, 0.264], ["O", 0.4673, 0.3979, 0.0882], ["La", 0.7954, 0.6571, 0.1704], ["O", 0.2498, 0.166, 0.3878], ["Si", 0.9071, 0.6705, 0.855], ["O", 0.8327, 0.0921, 0.4163], ["O", 0.2069, 0.5715, 0.0978], ["O", 0.5335, 0.2023, 0.5507], ["O", 0.3219, 0.6404, 0.4006], ["Si", 0.5345, 0.2447, 0.4195], ["O", 0.1805, 0.9137, 0.8383], ["Si", 0.5635, 0.5556, 0.805], ["O", 0.3753, 0.8514, 0.7629], ["Si", 0.6192, 0.6985, 0.4], ["O", 0.7231, 0.2595, 0.0535], ["Si", 0.8719, 0.1492, 0.297], ["Si", 0.3062, 0.6683, 0.0929], ["O", 0.9998, 0.1689, 0.8102], ["O", 0.6347, 0.345, 0.4234], ["O", 0.0121, 0.7582, 0.8754], ["O", 0.8457, 0.2819, 0.3029], ["Si", 0.697, 0.9051, 0.027], ["Si", 0.8934, 0.1206, 0.541], ["O", 0.9771, 0.9758, 0.9053], ["O", 0.4846, 0.4942, 0.7037], ["O", 0.334, 0.8829, 0.3596], ["O", 0.13, 0.1229, 0.0026], ["O", 0.3343, 0.232, 0.1775], ["Si", 0.4878, 0.1868, 0.8485], ["O", 0.9534, 0.4267, 0.1658], ["O", 0.9114, 0.7119, 0.4873], ["O", 0.9916, 0.4321, 0.393], ["O", 0.8369, 0.3114, 0.804], ["O", 0.0228, 0.1562, 0.5167], ["O", 0.1581, 0.9494, 0.2552], ["O", 0.6496, 0.7228, 0.5286], ["O", 0.4195, 0.3134, 0.3778], ["O", 0.3622, 0.9498, 0.1506], ["O", 0.8854, 0.0051, 0.6175], ["O", 0.2579, 0.3474, 0.0088], ["La", 0.1561, 0.5781, 0.3142], ["Si", 0.0748, 0.8723, 0.9167], ["Si", 0.5133, 0.5251, 0.0588], ["O", 0.4443, 0.205, 0.9807], ["O", 0.6219, 0.1976, 0.8123], ["O", 0.7367, 0.0365, 0.9867], ["O", 0.7997, 0.8497, 0.0979], ["O", 0.5579, 0.1526, 0.3227], ["O", 0.9554, 0.9019, 0.3784], ["La", 0.4712, 0.9672, 0.6188], ["Si", 0.9921, 0.7684, 0.3913], ["Si", 0.697, 0.4668, 0.4147], ["Si", 0.3845, 0.7613, 0.4131], ["O", 0.0192, 0.3644, 0.9205], ["O", 0.2849, 0.4832, 0.79], ["O", 0.6761, 0.4791, 0.8105], ["O", 0.9162, 0.1546, 0.0199], ["O", 0.7901, 0.4868, 0.3105], ["O", 0.5891, 0.6871, 0.7709], ["O", 0.3128, 0.7359, 0.9762], ["O", 0.0314, 0.3598, 0.6851], ["O", 0.4263, 0.2917, 0.78], ["O", 0.6729, 0.8346, 0.9116], ["La", 0.7931, 0.4213, 0.9674], ["La", 0.149, 0.5219, 0.912], ["La", 0.5391, 0.9713, 0.2797], ["Si", 0.3763, 0.2987, 0.0594], ["O", 0.4926, 0.5478, 0.9223], ["O", 0.2103, 0.365, 0.3028], ["O", 0.9666, 0.5667, 0.7886], ["O", 0.4313, 0.615, 0.1249], ["O", 0.5917, 0.9531, 0.4665], ["O", 0.1246, 0.7618, 0.4215], ["La", 0.1067, 0.2773, 0.1235], ["La", 0.9491, 0.5454, 0.5871], ["O", 0.0001, 0.1272, 0.2554], ["O", 0.6719, 0.899, 0.7047], ["La", 0.6616, 0.3326, 0.6536], ["Si", 0.3089, 0.2658, 0.3122], ["Si", 0.9037, 0.4062, 0.2924], ["Si", 0.2437, 0.8629, 0.7207], ["O", 0.4496, 0.0609, 0.8128], ["O", 0.6474, 0.5379, 0.084], ["O", 0.7617, 0.4752, 0.5355], ["O", 0.8123, 0.7314, 0.7716]]}, "structure_after_r2scan": {"lattice_angstrom": [[11.84, -0.302, -0.104], [-0.302, 11.66, 0.195], [-0.104, 0.195, 11.748]], "sites_fractional": [["O", 0.6164, 0.559, 0.3689], ["La", 0.7684, 0.8738, 0.505], ["La", 0.4084, 0.8901, 0.9423], ["La", 0.7696, 0.0743, 0.7804], ["Si", 0.6795, 0.8029, 0.7839], ["O", 0.405, 0.7848, 0.5345], ["O", 0.8074, 0.2047, 0.6178], ["O", 0.3217, 0.3785, 0.6097], ["Si", 0.9915, 0.1125, 0.9347], ["O", 0.1894, 0.7174, 0.7095], ["O", 0.115, 0.872, 0.0404], ["Si", 0.3718, 0.4011, 0.7348], ["La", 0.3091, 0.6082, 0.5993], ["O", 0.5071, 0.7456, 0.3361], ["O", 0.573, 0.8377, 0.0798], ["O", 0.2371, 0.9371, 0.6083], ["O", 0.847, 0.6394, 0.9712], ["O", 0.2648, 0.7408, 0.1857], ["O", 0.7155, 0.7706, 0.3198], ["La", 0.1494, 0.3254, 0.5185], ["Si", 0.2785, 0.8797, 0.2128], ["Si", 0.9759, 0.3305, 0.8022], ["La", 0.9921, 0.951, 0.1639], ["La", 0.1393, 0.9993, 0.4402], ["O", 0.8172, 0.0896, 0.2022], ["O", 0.148, 0.5268, 0.5235], ["Si", 0.7667, 0.1386, 0.0793], ["O", 0.9664, 0.7077, 0.2611], ["O", 0.4786, 0.3849, 0.1026], ["La", 0.7847, 0.6682, 0.1698], ["O", 0.2538, 0.1668, 0.4036], ["Si", 0.8968, 0.6853, 0.8507], ["O", 0.8362, 0.0902, 0.4279], ["O", 0.1965, 0.5483, 0.0958], ["O", 0.5352, 0.1873, 0.5491], ["O", 0.3191, 0.6391, 0.3958], ["Si", 0.5377, 0.2373, 0.4177], ["O", 0.1909, 0.9064, 0.8306], ["Si", 0.5627, 0.557, 0.8143], ["O", 0.3783, 0.8412, 0.7524], ["Si", 0.6213, 0.6955, 0.3958], ["O", 0.7407, 0.2683, 0.0725], ["Si", 0.8904, 0.1466, 0.3104], ["Si", 0.2992, 0.647, 0.0896], ["O", 0.9984, 0.1906, 0.8194], ["O", 0.6414, 0.339, 0.4251], ["O", 0.0138, 0.7638, 0.8707], ["O", 0.8646, 0.2791, 0.3112], ["Si", 0.6862, 0.9002, 0.0344], ["Si", 0.8921, 0.1224, 0.555], ["O", 0.9906, 0.9819, 0.8897], ["O", 0.4814, 0.5011, 0.7108], ["O", 0.3472, 0.8783, 0.3397], ["O", 0.0675, 0.1376, 0.0429], ["O", 0.3347, 0.2239, 0.1878], ["Si", 0.4907, 0.1826, 0.8575], ["O", 0.9589, 0.4378, 0.1646], ["O", 0.9016, 0.7151, 0.4843], ["O", 0.9961, 0.4456, 0.3913], ["O", 0.8384, 0.3327, 0.8027], ["O", 0.0231, 0.1581, 0.5344], ["O", 0.1687, 0.9424, 0.2484], ["O", 0.6447, 0.7137, 0.5269], ["O", 0.4279, 0.3117, 0.3798], ["O", 0.3667, 0.9444, 0.1285], ["O", 0.8756, 0.0045, 0.6327], ["O", 0.28, 0.3269, 0.0009], ["La", 0.1463, 0.5839, 0.3137], ["Si", 0.0816, 0.8806, 0.9103], ["Si", 0.5125, 0.5169, 0.0655], ["O", 0.4586, 0.1921, 0.9929], ["O", 0.6238, 0.2014, 0.8205], ["O", 0.6669, 0.0396, 0.0524], ["O", 0.8039, 0.8636, 0.0901], ["O", 0.5541, 0.1482, 0.3194], ["O", 0.9557, 0.9039, 0.3699], ["La", 0.4715, 0.9726, 0.602], ["Si", 0.9839, 0.7688, 0.3848], ["Si", 0.7049, 0.4639, 0.4087], ["Si", 0.3904, 0.7593, 0.4026], ["O", 0.0222, 0.3914, 0.9204], ["O", 0.2812, 0.4793, 0.7927], ["O", 0.6748, 0.4867, 0.8121], ["O", 0.8571, 0.1118, 0.9765], ["O", 0.7941, 0.4812, 0.303], ["O", 0.5871, 0.6971, 0.7986], ["O", 0.297, 0.7076, 0.9644], ["O", 0.0344, 0.3791, 0.6872], ["O", 0.4286, 0.2909, 0.793], ["O", 0.686, 0.8878, 0.895], ["La", 0.7991, 0.431, 0.9691], ["La", 0.148, 0.5744, 0.8772], ["La", 0.5491, 0.9661, 0.2655], ["Si", 0.389, 0.2817, 0.0675], ["O", 0.4901, 0.5345, 0.9279], ["O", 0.2181, 0.3652, 0.306], ["O", 0.9451, 0.582, 0.7819], ["O", 0.4231, 0.5996, 0.1234], ["O", 0.5909, 0.9475, 0.4524], ["O", 0.1147, 0.7566, 0.4206], ["La", 0.1275, 0.325, 0.1096], ["La", 0.9595, 0.551, 0.582], ["O", 0.0186, 0.1218, 0.2864], ["O", 0.6554, 0.9024, 0.6892], ["La", 0.6687, 0.3385, 0.6576], ["Si", 0.3118, 0.2654, 0.3186], ["Si", 0.9095, 0.4102, 0.2895], ["Si", 0.2452, 0.8486, 0.7169], ["O", 0.4515, 0.056, 0.8171], ["O", 0.6456, 0.5423, 0.0881], ["O", 0.7694, 0.4771, 0.5305], ["O", 0.8065, 0.7577, 0.7721]]}, "run_times": ["r²SCAN and HSE06 on the channel in our DFT code, 2 runs (3 to 12 atoms): 8 to 30 s each on 16 vCPUs (AMD EPYC, Intel Xeon).", "melt, quench and vibrations of the glass with PET-MAD, 6 runs (112 atoms): 1,949 to 2,708 s each on 4 vCPUs (AMD EPYC).", "r²SCAN relaxation of the glass in our DFT code, 6 runs (112 atoms): 209 to 543 s each on 16 vCPUs (AMD EPYC).", "levels of the glass in our DFT code, once with HSE06 and twice with dielectric-dependent PBE0, 6 runs (112 atoms): 307 to 638 s each on 16 vCPUs (AMD EPYC).", "melt and quench of the film with PET-MAD, 16 runs (124 atoms): 899 to 2,274 s each on 4 vCPUs (AMD EPYC, Intel Xeon).", "relaxation of the sheet on the film with PET-MAD and D3, 16 runs (160 atoms): 466 to 1,308 s each on 4 vCPUs (AMD EPYC).", "r²SCAN+rVV10 relaxation of the stack in our DFT code, 16 runs (160 atoms): 60 to 204 s each on 16 vCPUs (AMD EPYC, Intel Xeon)."]}